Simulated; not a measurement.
{"formula": "CsSnSbF6", "space_group": "P3", "property": "refractive index and optical absorption", "method": {"name": "r²SCAN by independent particles, moved to HSE06's gap, without excitons, local fields, phonons or spin–orbit coupling", "program": "dft", "known_error": "In our tests on 54 crystals with direct gaps over 1.2 eV, it missed the refractive index measured below the gap by 3% on average, while Abbe numbers were about a quarter too high, and absorption near the edge was often only half the measured."}, "notes": ["If p, d or f levels of Sb form a band edge, spin–orbit coupling mixes them, which can shrink the spread between polarisations.", "The onsets rest on HSE06's gap, which is too narrow in such halides, and leave out excitons, which lower a real edge and so take back part of that error. In our tests on five, that gap lay from 1.5 eV under the measured edge of absorption to 0.3 above it.", "Coordinates of k are in the reciprocal axes of the conventional cell.", "The remaining notes are on the crystal's structure and ground state.", "The gap of a halide in r²SCAN is typically 25 to 35% too narrow, by our tests."], "caution": "Some of these results are doubtful; see the notes after them.", "values": {"refractive_index_at_long_wavelengths": 1.62, "electronic_permittivity": 2.62, "refractive_index_at_589_nm": 1.64, "refractive_index_at_589_nm_by_polarisation": {"across c": 1.67, "along c": 1.59}, "birefringence_at_long_wavelengths": 0.073, "birefringence_at_589_nm": 0.083, "abbe_number": 34, "onset_of_direct_absorption_at_1_per_μm_eV": 5.88, "onset_above_band_gap_eV": 0.56, "onset_of_direct_absorption_at_10_per_μm_eV": 5.93, "direct_absorption_at_589_nm_per_μm": 0, "efficiency_of_an_ideal_solar_cell_0.5_μm_thick_by_direct_absorption_percent": 0.0}, "structure": {"cell": {"a": 6.679, "c": 4.792}, "sites": [["Cs", "1a", 0, 0, 0], ["Sn", "1b", "1/3", "2/3", 0.4701], ["Sb", "1c", "2/3", "1/3", 0.6379], ["F", "3d", 0.0747, 0.4389, 0.7385], ["F", "3d", 0.408, 0.2702, 0.3865]], "relaxed_in": "r²SCAN", "starting_structure": "a calculated one from the Alexandria database"}, "ground_state": {"method": "r²SCAN", "program": "dft", "energy_above_hull_meV_per_atom": 29, "magnetic_order": "none"}, "notes_on_the_results": {"notes": ["Every transition is moved up by 0.70 eV, which makes the least direct gap 5.88 eV, as in HSE06. The band gap in HSE06 is 5.32 eV, and without phonons nothing is absorbed between the two.", "The transition across r²SCAN's least direct gap, at a point near k = (0.67, −0.33, 0.01), is allowed: its Kane energy 2|p|²/m is 1.53 eV, as a mean over polarisations (2.3 across c and 0.00 along c).", "Some polarisation reaches 1 per μm at 5.88 eV, and at 5.97 eV all of them do, a spread of 0.08 eV. By axis, it is first reached at 5.88 eV across c and 5.97 eV along c.", "Up to 13 eV, the mean ε₂, smoothed by 0.1 eV, has peaks of 3.6 at 6.3 eV, 3.5 at 7.1 eV, 2.3 at 8.9 eV and 1.8 at 9.9 eV.", "Spin–orbit coupling, which is left out, narrows the least direct gap by 0.06 eV, and may move the onsets by as much."]}, "run_times": {"this_property": ["HSE06 single point with band energies (9 atoms, 36 k-points, bands at 4 k-points): 23 s on 16 vCPUs (Intel Xeon).", "r²SCAN single point with independent-particle optics (9 atoms, 96 k-points, 76 bands, k·p interpolation between the k-points): 35 s on 4 vCPUs (Intel Xeon).", "r²SCAN single point with independent-particle optics (9 atoms, 96 k-points, 1 k-point for the optics, 22 empty bands): 16 s on 4 vCPUs (Intel Xeon).", "Together these used 9.5 vCPU-minutes."]}}